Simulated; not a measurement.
{"formula": "Sb2S6O21", "space_group": "P-1", "property": "point defect", "of": {"defect": "Te on Sb's site", "site": ["Sb", "2i", 0.2356, 0.0819, 0.7436]}, "method": {"name": "r²SCAN+rVV10 supercell at one k-point, searched from several starting structures in PBEsol, corrected for its size, and set against HSE06's band edges", "program": "VASP 6.6.1, with our DFT code for the band edges and the permittivity, and pydefect 0.10.1 for the correction", "known_error": "Twenty donors' levels were 0.15 eV from measured ones on average, but the seven deeper than 0.1 eV were 0.4 off and the worst 1.4; formation energies were 0.5 eV off for Schottky and Frenkel pairs, nearly all in halides, and a like calculation of neutral oxygen vacancies was 0.8 eV off."}, "notes": ["Charges from +1 to −1 were calculated, in a supercell of 116 atoms whose images lie 11.1 Å apart. There, at one mean-value k-point, away from Γ, VASP relaxed 13 defect structures with PBEsol, and then, with r²SCAN+rVV10, the best at each charge that the defect held. A relaxation stops, often at its first step in the second functional, once it is predicted to gain under 4 meV more in the first or 8 meV in the second, and that gain is counted. One that runs out of steps may have up to 50 meV left. The size correction (after Kumagai and Oba) uses a static permittivity of 7 to 22 by axis. Of two sites it is on the one that is lowest at a charge of +1, by 0.15 eV in PBEsol. Its other charges were started only there, and on another site its levels may differ.", "The remaining notes are on the crystal's structure and ground state.", "The gap in r²SCAN+rVV10 is typically 20 to 30% too narrow, by our tests.", "With spin–orbit coupling a gap in r²SCAN+rVV10 is usually too narrow, so it needn't be nearer the real one than the gap without."], "caution": "Some of these results are doubtful; see the notes after them.", "structure": {"cell": {"a": 6.625, "b": 9.602, "c": 12.172, "alpha": 87.78, "beta": 83.79, "gamma": 83.77}, "sites": [["Sb", "2i", 0.211, 0.4079, 0.2856], ["Sb", "2i", 0.2356, 0.0819, 0.7436], ["S", "2i", 0.0878, 0.3231, 0.9243], ["S", "2i", 0.1097, 0.7005, 0.4563], ["S", "2i", 0.2863, 0.0247, 0.2078], ["S", "2i", 0.3464, 0.4357, 0.7556], ["S", "2i", 0.4301, 0.8091, 0.9096], ["S", "2i", 0.4722, 0.7721, 0.5469], ["O", "2i", 0.0026, 0.2937, 0.4357], ["O", "2i", 0.0548, 0.3405, 0.0404], ["O", "2i", 0.0667, 0.6255, 0.1454], ["O", "2i", 0.0818, 0.8239, 0.3876], ["O", "2i", 0.0891, 0.5694, 0.4009], ["O", "2i", 0.1129, 0.9655, 0.176], ["O", "2i", 0.1753, 0.1752, 0.8983], ["O", "2i", 0.2331, 0.5619, 0.7216], ["O", "2i", 0.2485, 0.1334, 0.2879], ["O", "2i", 0.272, 0.8993, 0.8556], ["O", "2i", 0.287, 0.4109, 0.8865], ["O", "2i", 0.299, 0.311, 0.7024], ["O", "2i", 0.3269, 0.8427, 0.6272], ["O", "2i", 0.3511, 0.6753, 0.4738], ["O", "2i", 0.3797, 0.7828, 0.0238], ["O", "2i", 0.3799, 0.092, 0.0929], ["O", "2i", 0.4093, 0.1442, 0.5287], ["O", "2i", 0.4009, 0.3499, 0.4057], ["O", "2i", 0.4305, 0.562, 0.2495], ["O", "2i", 0.448, 0.9139, 0.2375], ["O", "2i", 0.4889, 0.311, 0.1562]], "relaxed_in": "r²SCAN+rVV10", "starting_structure": "a measured one from the Crystallography Open Database"}, "values": {"host_band_gap_eV": 5.97, "stable_charges": [1, 0, -1], "transition_levels": [{"charges": "+1/0", "above_valence_band_eV": 3.15, "below_conduction_band_eV": 2.83}, {"charges": "0/-1", "above_valence_band_eV": 3.23, "below_conduction_band_eV": 2.75}], "formation_energy_with_fermi_level_at_valence_band_top_eV": {"+1": -1.9, "0": 1.24, "-1": 4.47}, "formation_energy_with_fermi_level_in_mid_gap_eV": 1.08, "growth_for_these_energies": {"favours_the_defect": "most", "chemical_potentials_from_elements_at_0_K_eV": {"Te": -1.02, "Sb": -2.83}, "in_equilibrium_with": ["solid SO₂ from the Materials Project", "solid TeSO₅ from the Materials Project", "solid TeS₄O₁₄ from the Materials Project"]}, "unpaired_electrons": {"+1": 0, "0": 1, "-1": 0}, "capture_of_a_carrier": {"charge_before": 0, "captures": "hole", "zero_phonon_line_eV": 3.15, "relaxation_energy_eV": 2.31, "mean_phonon_energy_meV": 45, "huang_rhys_factor": null, "classical_barrier_to_nonradiative_capture_eV": 0.08, "emission_peak_if_radiative_eV": null, "emission_width_at_300_K_eV": null}}, "ground_state": {"method": "r²SCAN+rVV10", "program": "our DFT code", "energy_above_hull_meV_per_atom": 0, "magnetic_order": "none"}, "notes_on_the_results": {"notes": ["Aligned by the mean electrostatic potential, HSE06's valence-band top lies 0.66 eV below r²SCAN+rVV10's, and its conduction-band bottom 0.37 eV above r²SCAN+rVV10's, whose gap is 4.95 eV with the supercell's settings. These values leave out spin–orbit coupling, which narrows the ground state's gap by 0.16 eV. Unless it is said below, a deep level stays put while those edges move, so its depth changes by that edge's shift.", "At a charge of +1, it has 5 O at 1.99 to 2.46 Å, where Sb had 5 O at 2.10 to 2.49 Å. At a charge of 0, with one unpaired electron and 72% of the atoms' spin on one Te, it has 3 O at 2.03 to 2.17 Å, where Sb had 5 O at 2.10 to 2.49 Å (of which 2 O are now 2.72 to 2.80 Å away), and lies 0.7 Å off the site. At a charge of −1, it has 3 O at 2.09 to 2.21 Å, where Sb had 5 O at 2.10 to 2.49 Å (of which 2 O are now 3.24 Å away), and lies 1.1 Å off the site.", "At a charge of 0 the defect can capture a hole from the valence-band top, which frees 3.15 eV. The atoms then move, by 10.5 amu^½ Å in mass-weighted distance, and give 2.31 eV to phonons, so the emission peaks at 0.84 eV. Of that relaxation, 0.41 eV is the correction for the cell's size, mostly for the ions' polarisation beyond it. The motion and its forces are only those within the cell. By the forces that set off that motion, the phonons' mean energy is 45 meV, and so the Huang–Rhys factor is 51. That makes the band 0.76 eV wide at half its height in the cold, and 0.91 eV at 300 K. The two states' parabolas cross 0.08 eV up, which is the classical barrier to capture without light. Any error in HSE06's gap passes into these energies. Stiff modes rule the phonons' mean energy, and far softer ones the atoms' motion, so that Huang–Rhys factor can't be trusted. By these energies so much of what the capture frees goes to phonons that it would hardly give light, so its peak and width are only for information. The hole is taken from its band's edge, though by this method it first traps itself in this crystal, by 1.20 eV, which would lower the zero-phonon line by as much. In our tests in GaN, this method's emission peaks were 0.15 to 0.9 eV too low.", "O₂ is taken as no richer than at 1000 K and 1 bar, and all else is at 0 K. With the Fermi level less than 1.90 eV above the valence-band top, or less than 1.51 eV below the conduction-band bottom, its energy is below zero, so it would form until it had pushed the Fermi level back.", "By this method, the last electron at a charge of −1 is bound hardly more deeply, if at all, than one that traps itself in the perfect crystal, which gains 2.63 eV with its self-interaction avoided. So it may belong or pass to the host, and that charge may not be stable. The charge 0 is stable by only 0.04 eV, which is within this method's error, so it may not be stable at all. Only the nearest neighbours are listed, so longer bonds may be left out. HSE06 often makes so wide a gap too narrow, by a few tenths of an eV or, in the widest, by over 2 eV, so levels may lie further from one edge or both than is given, and one just inside the true gap may be missed. The edges' error also passes into the formation energies of charged states, and of those with a shallow or localised carrier.", "The remaining notes are on the crystal's structure and ground state.", "The ground state's band edges weren't searched for again with spin–orbit coupling, so its gap with that may be too wide."]}, "run_times": {"this_property": ["Our DFT code, r²SCAN single point, 2 runs (58 atoms): 12 s (12 k-points) and 37 s (60 k-points) on 16 vCPUs (AMD EPYC).", "Our DFT code, r²SCAN single point with band energies, 3 runs (58 atoms): from 29 s (30 k-points, bands at 4 k-points) to 54 s (12 k-points, bands at 87 k-points) on 16 vCPUs (AMD EPYC), summing to 2.1 min.", "Our DFT code, HSE06 single point with band energies (58 atoms, 8 k-points, bands at 4 k-points): 6.4 min on 32 vCPUs (AMD EPYC).", "Our DFT code, r²SCAN DFPT Γ-point phonons, permittivity and Born charges with their ground state (58 atoms, 12 k-points, further k-points of its own for the field's response): 4.3 min on 16 vCPUs (AMD EPYC).", "pydefect, finite-size charge corrections, 14 runs: 2 to 4 s each on 4 vCPUs (AMD EPYC), summing to 41 s.", "Its runs, timed or not, include those on the perfect crystal, and any on an element, but not those behind its hull of competing phases."]}}